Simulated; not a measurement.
{"formula": "SbF3", "space_group": "C2/m", "property": "refractive index and optical absorption", "method": {"name": "r²SCAN+rVV10 by independent particles, moved to HSE06's gap, without excitons, local fields, phonons or spin–orbit coupling", "program": "dft", "known_error": "In our tests on 54 crystals with direct gaps over 1.2 eV, it missed the refractive index measured below the gap by 3% on average, while Abbe numbers were about a quarter too high, and absorption near the edge was often only half the measured."}, "notes": ["Local fields would lower the index and the absorption most for light polarised perpendicular to its chains. If p, d or f levels of Sb form a band edge, spin–orbit coupling mixes them, which can brighten a weak or forbidden transition, though not one that parity forbids, and can shrink the spread between polarisations.", "The onsets rest on HSE06's gap, which is too narrow in such halides, and leave out excitons, which lower a real edge and so take back part of that error. In our tests on five, that gap lay from 1.5 eV under the measured edge of absorption to 0.3 above it.", "Coordinates of k are in the reciprocal axes of the conventional cell.", "The remaining notes are on the crystal's structure and ground state.", "The gap of a halide in r²SCAN+rVV10 is typically 25 to 35% too narrow, by our tests."], "structure": {"cell": {"a": 8.146, "b": 7.089, "c": 4.296, "beta": 90.72}, "sites": [["Sb", "4i", 0.2393, 0, 0.4017], ["F", "4i", 0.0859, 0, 0.742], ["F", "8j", 0.137, 0.3162, 0.3221]], "relaxed_in": "r²SCAN+rVV10", "starting_structure": "a calculated one from the Alexandria database"}, "values": {"refractive_index_at_long_wavelengths": 1.68, "electronic_permittivity": 2.84, "refractive_index_at_589_nm": 1.71, "refractive_index_at_589_nm_by_polarisation": {"at 11° from c": 1.64, "at 12° from a": 1.72, "along b": 1.76}, "birefringence_at_long_wavelengths": 0.107, "birefringence_at_589_nm": 0.117, "abbe_number": 39, "onset_of_direct_absorption_at_1_per_μm_eV": 6.07, "onset_above_band_gap_eV": 0.66, "onset_of_direct_absorption_at_10_per_μm_eV": 6.48, "direct_absorption_at_589_nm_per_μm": 0, "efficiency_of_an_ideal_solar_cell_0.5_μm_thick_by_direct_absorption_percent": 0.0}, "measured": ["Measured on SbF3 (Ama2): refractive index 1.587 (powder, at 589 nm, least principal value, grain immersion in white light).", "Measured on SbF3 (Ama2): refractive index 1.629 (powder, at 589 nm, greatest principal value, grain immersion in white light).", "Measured on SbF3 (Ama2): refractive index 1.667 (at 589 nm, greatest principal value)."], "ground_state": {"method": "r²SCAN+rVV10", "program": "dft", "energy_above_hull_meV_per_atom": 38, "magnetic_order": "none"}, "notes_on_the_results": {"notes": ["Every transition is moved up by 0.92 eV, which makes the least direct gap 6.04 eV, as in HSE06. The band gap in HSE06 is 5.41 eV, and without phonons nothing is absorbed between the two.", "The transition across r²SCAN+rVV10's least direct gap, at a point near k = (0.87, 0, −0.07), is weak: its Kane energy 2|p|²/m is 0.15 eV, as a mean over polarisations. The first transition at that point whose mean Kane energy is 1 eV or more lies 0.67 eV higher.", "Some polarisation reaches 1 per μm at 6.05 eV, and at 6.39 eV all of them do, a spread of 0.34 eV. The first polarisation lies nearly perpendicular to the bc plane and the last nearly perpendicular to the ab plane, 71° apart.", "Up to 13 eV, the mean ε₂, smoothed by 0.1 eV, has peaks of 4.4 at 7.0 eV, 5.4 at 7.7 eV, 4.1 at 9.4 eV and 2.2 at 11.4 eV.", "The remaining notes are on the crystal's structure and ground state.", "The crystal lies 38 meV per atom above another structure of this formula, a measured one (COD 1527327) in space group Ama2."]}, "run_times": {"this_property": ["HSE06 single point with band energies (8 atoms, 50 k-points, bands at 4 k-points): 13 s on 16 vCPUs (Intel Xeon).", "r²SCAN+rVV10 single point with independent-particle optics (8 atoms, 128 k-points, 63 bands, k·p interpolation between the k-points): 45 s on 4 vCPUs (Intel Xeon).", "r²SCAN+rVV10 single point with independent-particle optics (8 atoms, 128 k-points, 1 k-point for the optics, 17 empty bands): 21 s on 4 vCPUs (Intel Xeon).", "Together these used 7.9 vCPU-minutes."]}}